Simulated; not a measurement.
{"formula": "HfOsSi", "space_group": "P-62m", "property": "electric field gradients and quadrupole couplings", "method": {"name": "r²SCAN", "program": "dft", "known_error": "These runs use's own PAW data, which differ from the ground state's."}, "notes": ["The gradients are for atoms at rest. Vzz is the tensor's principal value of largest size. A coupling is the size of eQVzz/h, for the isotope's tabulated quadrupole moment Q (Stone, IAEA, INDC(NDS)-0833, 2021). A site's number counts its element's sites in the structure's order.", "Spin–orbit coupling is left out, which can move the gradients at and beside Hf and Os. In our tests it moved some heavy elements' by next to nothing, and Bi's in Bi₂Se₃ by over half.", "We haven't compared a gradient at Os with measurement, so the known error doesn't cover it.", "The remaining notes are on the crystal's structure and ground state.", "A real form can lie above another if it is made at high pressure or temperature. DFT can also misrank two forms, as r²SCAN puts rutile above anatase, and hcp Co above bcc."], "caution": "Some of these results are doubtful; see the notes after them.", "structure": {"cell": {"a": 6.599, "c": 3.722}, "sites": [["Hf", "3f", 0.4161, 0, 0], ["Os", "3g", 0.7533, 0, 0.5], ["Si", "1a", 0, 0, 0], ["Si", "2d", "1/3", "2/3", 0.5]], "relaxed_in": "r²SCAN", "starting_structure": "a calculated one from the Materials Project"}, "values": {"sites": {"Hf": {"Vzz_1e21_V_per_m2": -9.04, "asymmetry": 0.53, "isotope": "177Hf", "quadrupole_coupling_size_MHz": 737, "highest_NQR_line_MHz": 153}, "Os": {"Vzz_1e21_V_per_m2": 16.4, "asymmetry": 0.34, "Vzz_axis": "along c", "isotope": "189Os", "quadrupole_coupling_size_MHz": 341, "highest_NQR_line_MHz": 174}, "Si1": {"Vzz_1e21_V_per_m2": -1.99, "asymmetry": 0.0}, "Si2": {"Vzz_1e21_V_per_m2": -0.24, "asymmetry": 0.0}}}, "ground_state": {"method": "r²SCAN", "program": "dft", "energy_above_hull_meV_per_atom": 18, "magnetic_order": "none"}, "notes_on_the_results": {"notes": ["By Löwdin's projections in the DFT code, Os's d orbitals hold 7.14 electrons, and dxy + dx²−y² − (dxz + dyz)/2 − dz² is −0.17, with z along the axis of Vzz. These counts move charge from anions to cations, so they compare only between sites with like neighbours, and to about 0.03 electron. A positive imbalance makes Vzz more positive, but uneven p orbitals, which aren't counted, often outweigh it.", "At Hf, Si1 and Si2, a coarser mesh of k-points may change the gradient by up to a quarter, or by 0.04 × 10²¹ V/m² where it is small.", "The remaining notes are on the crystal's structure and ground state.", "The crystal lies 18 meV per atom above another structure of this formula, one from the Materials Project in space group Ima2."]}, "run_times": {"this_property": ["r²SCAN single point with electric field gradients (9 atoms, 3,234 k-points): 2.5 min on 4 vCPUs (Intel Xeon).", "r²SCAN single point with electric field gradients on a coarser k-mesh as a check (9 atoms, 1,700 k-points): 47 s on 4 vCPUs (Intel Xeon).", "r²SCAN single point (9 atoms, 832 k-points): 31 s on 4 vCPUs (AMD EPYC).", "Together these used 15 vCPU-minutes."]}}